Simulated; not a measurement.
{"formula": "NaAcBe2H8", "space_group": "P-3", "property": "orbital make-up of the electronic states", "method": {"name": "r²SCAN, with Löwdin's projections of the states", "program": "our DFT code", "known_error": "In our tests on 61 crystals, our DFT code and VASP agreed within 0.05 eV on a centre and 1 point on a share nine times in ten, but another choice of orbitals often changes a share by 10 to 60% of itself, and typically moves a centre by 0.1 eV, or by 0.3 for an early metal's d and 0.7 for a metal's p."}, "notes": ["Our DFT code projects the states on free atoms' orbitals, made orthogonal by Löwdin's method, and our own script averages over energy, so counts and shares are approximate.", "A shell's centre is the mean energy of the middle 80% of its filled states, over all its element's atoms, and its marks are the means around their 10% and 90% points. Its count includes its share of the bonds, so a formally empty shell has one too.", "Energies are from the valence-band top, and states are counted down to −12 eV, or −17 for Ac 6d. A shell may have gaps between its marks, so its centre is a mean and needn't be a level. Weight in a distant band can pull a mark far out, and the centre too.", "The shares of the highest filled and the lowest empty state are means over any states that are degenerate with them. Those within 0.3 eV can differ, since a flatter band nearby can outweigh that state.", "The rest of the states lies in shells that aren't named, such as most elements' outer s, or in no orbital, as between the atoms. Most metals' empty p shells aren't projected on, so their neighbours' counts and shares take in part of that weight.", "The d shell of Ac is wide enough to take in part of the neighbours' states, so its weight in the filled states can be too high.", "The f shell of Ac is empty in the free atom, so its count is mixed in from other states, and its weight in the filled states depends much on the projection.", "r²SCAN puts the empty f levels of Ac too low, so their share of the lowest empty states can be too high.", "The values leave out spin–orbit coupling.", "The remaining notes are on the crystal's structure and ground state.", "The gap in r²SCAN is typically 20 to 30% too narrow, by our tests.", "With spin–orbit coupling a gap in r²SCAN is usually too narrow, so it needn't be nearer the real one than the gap without."], "structure": {"cell": {"a": 4.667, "c": 7.432}, "sites": [["Na", "1a", 0, 0, 0], ["Ac", "1b", 0, 0, 0.5], ["Be", "2d", "1/3", "2/3", 0.2709], ["H", "2d", "1/3", "2/3", 0.4716], ["H", "6g", 0.0687, 0.3493, 0.2274]], "relaxed_in": "r²SCAN", "starting_structure": "a calculated one from the Alexandria database"}, "values": {"filled_shells": {"Ac 6d": {"electrons_per_atom": 1.6, "centre_eV": -1.86, "lower_mark_eV": -3.9, "upper_mark_eV": -0.6}, "Ac 5f": {"electrons_per_atom": 0.5, "centre_eV": -0.8, "lower_mark_eV": -3.0, "upper_mark_eV": -0.2}, "H 1s": {"electrons_per_atom": 1.1, "centre_eV": -1.49, "lower_mark_eV": -3.9, "upper_mark_eV": -0.3}}, "shares_within_0.3_eV_of_the_valence_band_top_percent": {"H 1s": 62, "Ac 5f": 6, "Ac 6d": 2, "the rest": 30}, "shares_within_0.3_eV_of_the_conduction_band_bottom_percent": {"Ac 6d": 71, "Ac 5f": 6, "H 1s": 6, "the rest": 17}, "shares_of_the_highest_filled_state_percent": {"H 1s": 62, "Ac 5f": 8, "the rest": 30}, "shares_of_the_lowest_empty_state_percent": {"Ac 6d": 78, "H 1s": 7, "Ac 5f": 3, "the rest": 12}}, "ground_state": {"method": "r²SCAN", "program": "our DFT code", "energy_above_hull_meV_per_atom": 15, "magnetic_order": "none"}, "run_times": {"this_property": ["Our DFT code, r²SCAN single point with density of states (12 atoms, 144 k-points, 1,568-point k-mesh for the density of states): 10 s on 16 vCPUs (AMD EPYC)."]}}